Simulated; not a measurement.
{"formula": "IrPdB", "space_group": "Fdd2", "property": "dilute substitutional solute", "of": {"solute": "Si"}, "method": {"name": "r²SCAN supercell, relaxed in a fixed cell and corrected for its strain", "program": "dft", "known_error": "In pure non-magnetic metals, plain r²SCAN missed 22 measured heats of solution by 0.13 eV on average and up to 0.5, 32 changes of volume by 0.6 Å³ and up to 3.8, with transition metals' the worst, and 18 bindings with a vacancy by 0.07 eV and up to 0.2, and all three heats at saturation were 0.3 to 0.7 eV too high; no compound was checked."}, "notes": ["One atom of Si took the place of one of B or Pd or Ir in a supercell of 60 atoms that repeats every 9.5 Å, and the atoms were relaxed in the fixed cell. Each of three unlike sites was calculated.", "The values leave out spin–orbit coupling."], "values": {"replaces": "B", "heat_of_solution_from_its_element_eV": -1.16, "chemical_potential_of_the_replaced_atom_for_that_heat_from_its_element_eV": -0.81, "heat_of_solution_at_saturation_eV": 0.68, "change_of_volume_Å3_per_solute_atom": 8.4}, "structure": {"cell": {"a": 8.793, "b": 10.174, "c": 6.645}, "sites": [["Ir", "16b", 0.0121, 0.1328, 0], ["Pd", "16b", 0.0878, 0.1148, 0.5909], ["B", "16b", 0.0604, 0.236, 0.2679]], "relaxed_in": "r²SCAN", "starting_structure": "a measured one from the Crystallography Open Database"}, "ground_state": {"method": "r²SCAN", "program": "dft", "energy_above_hull_meV_per_atom": 0, "magnetic_order": "none"}, "notes_on_the_results": {"notes": ["Its heat of solution on B is −1.16 eV, counted from Si (space group Fd-3m), so dissolving it gives off heat. That is for the growth of the host that favours the solute most, with a chemical potential, counted from the element at 0 K, of −0.81 eV for B, in equilibrium with elemental Ir and solid Pd₄B from Alexandria. The heat would be −0.46 eV on Pd and 0.22 eV on Ir, in the growth that favours each. So those differences needn't be site preferences. The Si prefers the site of B to that of Pd by 1.00 eV where the host is grown poorest in B, the site of Pd to that of B by 0.04 eV where it is poorest in Pd, and the site of Pd to that of B by 0.06 eV where it is poorest in Ir. At saturation the heat on B is 0.68 eV, with chemical potentials, counted from the elements at 0 K, of −1.28 eV for Si and −0.26 eV for B, in equilibrium with solid Ir₃Si₂ (structure by analogy) and solid Pd₃Si from the Materials Project. That heat depends on how stable solid Ir₃Si₂ really is, for which only a predicted structure was used. The higher the heat at saturation, the less dissolves.", "With the Si on B, relaxing moves the nearest atoms: 4 Ir by 0.13 Å outwards on average; 3 Pd by between 0.02 Å inwards and 0.12 Å outwards. The Si ends 0.08 Å off the site, and as nearest neighbours has 4 Ir at 2.26 to 2.33 Å and 3 Pd at 2.31 to 2.41 Å. By the cell's stress and the host's bulk modulus, each atom of Si would swell the crystal by 8.4 Å³, or 68% of a mean atom's volume. For the fixed cell's strain, 0.05 eV has been taken off its energy there. For a large misfit, larger cells changed the heats by up to 0.2 eV in our three tests, and may change them by more. This state has no moments, and no run started with one on the solute.", "On Pd the Si would change the volume by +0.5 Å³, and has 3 B at 2.42 to 2.51 Å, 3 Pd at 2.44 to 2.47 Å and 2 Ir at 2.53 to 2.58 Å. On Ir it would change the volume by −0.6 Å³, and has 4 B at 2.27 to 2.30 Å, 3 Pd at 2.49 to 2.61 Å and 3 Ir at 2.54 to 2.70 Å.", "No site between the atoms was calculated. Each cell was relaxed again after the Si had been pushed 0.3 Å off its place, so that no symmetry could hold it. That gained no more than 0.02 eV. A lower form may still have been missed. Zero-point motion and the entropy of vibrations are left out."]}, "run_times": {"this_property": ["Choice of a supercell: 3 s on 16 vCPUs (AMD EPYC).", "r²SCAN single point, 9 runs: from 39 s (12 atoms, 960 k-points) to 6.8 min (60 atoms, 192 k-points) on 16 vCPUs, summing to 24 min.", "r²SCAN relaxation in a fixed cell, 9 runs (60 atoms, 24 k-points): from 47 s to 2.2 min (both of those: 5 steps) on 16 vCPUs, summing to 12 min.", "Together these used 9.6 vCPU-hours.", "Its runs, timed or not, include those on the perfect crystal, but not any shared ones behind its elements' energies and its competing phases."]}}